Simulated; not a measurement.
{"formula": "Ca2CeThN4", "space_group": "P2/m", "property": "Bader charges", "method": {"name": "r²SCAN, with Bader's analysis of the density", "program": "our DFT code", "known_error": "In our tests on over 100 crystals, our DFT code's and VASP's mean charges of an element differed by 0.01 e in the median, and by about 0.3 e at most, in perchlorates, where our DFT code's match a calculation with all the electrons."}, "notes": ["Sites are numbered by element in the order of the structure's list, and are given only where an element's atoms differ by 0.05 e or more.", "A Bader charge is not an oxidation state: in a salt it's usually smaller, and in an alloy it also counts how the atoms share the space.", "Our own script averages the atoms' charges, and gives any maximum of the density on a bond between two like atoms of a non-metal or metalloid to those atoms.", "The values leave out spin–orbit coupling.", "The remaining notes are on the crystal's structure and ground state.", "The gap in r²SCAN is typically 20 to 30% too narrow, by our tests.", "With spin–orbit coupling a gap in r²SCAN is usually too narrow, so it needn't be nearer the real one than the gap without."], "structure": {"cell": {"a": 6.116, "b": 3.617, "c": 6.26, "beta": 109.93}, "sites": [["Ca", "1a", 0, 0, 0], ["Ca", "1f", 0, 0.5, 0.5], ["Ce", "1e", 0.5, 0.5, 0], ["Th", "1g", 0.5, 0, 0.5], ["N", "2m", 0.2773, 0, 0.7627], ["N", "2n", 0.2756, 0.5, 0.2546]], "relaxed_in": "r²SCAN", "starting_structure": "a calculated one from the Alexandria database"}, "values": {"mean_charges_e": {"Ca": 1.47, "Ce": 1.98, "Th": 2.32, "N": -1.81}, "charges_of_unlike_sites_e": {"N1": -1.78, "N2": -1.84}, "mean_basin_volumes_Å3": {"Ca": 12.8, "Ce": 16.9, "Th": 18.8, "N": 17.2}}, "ground_state": {"method": "r²SCAN", "program": "our DFT code", "energy_above_hull_meV_per_atom": 12, "magnetic_order": "none"}, "run_times": {"this_property": ["Our DFT code, r²SCAN single point with Bader charges (8 atoms, 300 k-points): 51 s on 4 vCPUs (Intel Xeon)."]}}